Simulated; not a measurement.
{"formula": "Sr3La4O9", "space_group": "Cc", "property": "Seebeck coefficient against doping and temperature", "of": {"carriers": "electrons"}, "method": {"name": "Boltzmann equation at a constant relaxation time, on HSE06's bands with spin–orbit coupling, as our own script fitted them to its levels and r²SCAN's", "program": "The DFT code and BoltzTraP2 26.3.1", "known_error": "In our only tests with gaps over 1 eV in r²SCAN, on three oxides and TiCoSb, whose gaps reach 2.2 eV, it fell short of all 14 measured coefficients, typically by a third. Our checks add no k-points between the lines that a note describes, so a value can occasionally be off by several times what they show, above all where many bands cross near an edge, as in a supercell."}, "notes": ["Each mass is that of one parabolic band with as many electrons and the same conductivity or Seebeck coefficient.", "The values without an axis are for grains of all orientations side by side. In so low a symmetry the axes are the conductivity's principal ones, which are found anew at each doping and temperature.", "While one sign of carrier conducts, the coefficient depends on how the relaxation time changes with energy, and not on its length. The second set of values has scattering in proportion to the density of states, which in doped crystals missed measurements by more, nearly always falling short, and sometimes had the wrong sign.", "The highest power factor is sought among the dopings of 10¹⁷ to 10²¹ per cm³ that give the coefficient the carriers' own sign, and leave the Fermi level within 0.5 eV of the gap.", "Doping only moves the Fermi level in the static crystal's bands, which is crude at 10²¹ per cm³. Phonon drag and polarons are left out, and whether the crystal can be so doped or so heated isn't calculated.", "The remaining notes are on the crystal's structure and ground state.", "The gap in r²SCAN is typically 20 to 30% too narrow, by our tests."], "values": {"net_doping_per_cm3": [1e+18, 1e+19, 1e+20, 1e+21], "seebeck_coefficient_microvolt_per_K": {"300 K": [-580, -383, -194, -62], "600 K": [-672, -474, -279, -109], "900 K": [-724, -526, -329, -145]}, "seebeck_coefficient_with_scattering_by_density_of_states_microvolt_per_K": {"300 K": [-532, -335, -148, -13], "600 K": [-612, -414, -219, -49], "900 K": [-662, -464, -268, -86]}, "seebeck_coefficient_by_axis_microvolt_per_K": {"best conducting": {"300 K": [-574, -377, -188, -78], "600 K": [-659, -461, null, -136], "900 K": [-750, -552, -356, -171]}, "second": {"300 K": [-580, -382, -193, -53], "600 K": [-683, -486, null, -88], "900 K": [-704, -506, -309, -121]}, "third": {"300 K": [-591, -393, -203, -52], "600 K": [-675, -477, -278, -94], "900 K": [-710, -512, -314, -126]}}, "conductivity_over_relaxation_time_1e18_per_ohm_m_s": {"300 K": [0.014, 0.14, 1.3, 11], "600 K": [0.012, 0.12, 1.1, 9.1], "900 K": [0.0094, 0.094, 0.92, 7.7]}, "conductivity_over_relaxation_time_by_axis_1e18_per_ohm_m_s": {"best conducting": {"300 K": [0.016, 0.16, 1.5, 12], "600 K": [0.012, 0.12, 1.2, 11], "900 K": [0.011, 0.11, 1.1, 10]}, "second": {"300 K": [0.014, 0.14, 1.4, 11], "600 K": [0.012, 0.12, 1.2, 8.8], "900 K": [0.0093, 0.093, 0.91, 6.9]}, "third": {"300 K": [0.011, 0.11, 1.1, 8.6], "600 K": [0.01, 0.1, 0.99, 7.3], "900 K": [0.008, 0.079, 0.77, 6.0]}}, "fermi_level_above_the_conduction_band_bottom_eV": {"300 K": [-0.11, -0.05, 0.02, 0.16], "600 K": [-0.28, -0.16, -0.04, 0.13], "900 K": [-0.48, -0.3, -0.12, 0.1]}, "conductivity_mass_in_electron_masses": {"300 K": [2.1, 2.1, 2.1, 2.7], "600 K": [2.4, 2.4, 2.5, 3.1], "900 K": [3.0, 3.0, 3.1, 3.7]}, "seebeck_mass_in_electron_masses": {"300 K": [2.0, 2.0, 2.0, 2.1], "600 K": [2.0, 2.0, 2.0, 2.0], "900 K": [2.0, 2.0, 2.0, 1.9]}, "highest_power_factor_over_relaxation_time_1e10_W_per_m_K2_s": {"300 K": 5.4, "600 K": 12, "900 K": 17}, "doping_at_that_power_factor_per_cm3": {"300 K": 2e+20, "600 K": 5e+20, "900 K": 7e+20}, "seebeck_coefficient_at_that_power_factor_microvolt_per_K": {"300 K": -144, "600 K": -160, "900 K": -176}, "gap_of_these_bands_eV": 5.3}, "structure": {"cell": {"a": 11.781, "b": 7.293, "c": 13.427, "beta": 115.21}, "sites": [["Sr", "4a", 0, 0.0652, 0], ["Sr", "4a", 0.0964, 0.1603, 0.276], ["Sr", "4a", 0.1809, 0.4188, 0.9453], ["La", "4a", 0.0961, 0.3593, 0.6592], ["La", "4a", 0.3056, 0.1249, 0.5674], ["La", "4a", 0.3541, 0.3124, 0.225], ["La", "4a", 0.376, 0.1292, 0.863], ["O", "4a", 0.0643, 0.1377, 0.847], ["O", "4a", 0.0927, 0.2656, 0.4725], ["O", "4a", 0.1281, 0.3467, 0.1071], ["O", "4a", 0.1983, 0.0576, 0.682], ["O", "4a", 0.2924, 0.4299, 0.8196], ["O", "4a", 0.3316, 0.1756, 0.3971], ["O", "4a", 0.3696, 0.1863, 0.0443], ["O", "4a", 0.3823, 0.4195, 0.622], ["O", "4a", 0.481, 0.0244, 0.7516]], "relaxed_in": "r²SCAN", "starting_structure": "a calculated one from the Materials Project"}, "ground_state": {"method": "r²SCAN", "program": "dft", "energy_above_hull_meV_per_atom": 38, "magnetic_order": "none"}, "notes_on_the_results": {"notes": ["The bands are r²SCAN's, corrected by a fit to HSE06's own levels at 34 k-points. Near the edges the fit misses a point that is left out of it by about 4 meV, on average.", "The bands have a gap of 5.30 eV, against a gap of 4.28 eV in r²SCAN with spin–orbit coupling. HSE06 places f bands only roughly, so these results would be unreliable if the narrow f bands of La lay near a band edge, which this calculation doesn't tell.", "The sums count the calculated bands' states within 1.2 eV of the band edges, with BoltzTraP2's limit on the Fermi function's argument (fd._FD_XMAX) set to 60. For the second set, our script finds the mean squared velocity at each energy in bins of 0.005 meV, on up to eight randomly shifted k-meshes.", "BoltzTraP2 interpolated the bands from 767 k-points that symmetry leaves distinct, and misses further points near the edges by about 1 meV. The crystal's lattice planes lie up to 12.1 Å apart, so each k-point near a band edge was put on a line of 16 across the zone, at right angles to those planes. As a check, the sums were repeated with lines of half as many, and with a Fourier series that is smoother from one line to the next, each time with other random shifts. That changes the given tables of Seebeck coefficients and conductivities by 3% or less, with a coefficient's size taken as at least 86 μV/K and at most 500. Any that it changes by over 5%, or doesn't give, is null, as is an axis's coefficient wherever its conductivity is. So is any mass or power factor that rests on one, or itself changes by over 10%, or whose best doping isn't settled."]}, "run_times": {"this_property": ["r²SCAN+SOC single point with band energies, 4 runs (32 atoms, 24 k-points): from 41 s (bands at 4 k-points) to 1.9 min (bands at 42 k-points) on 16 vCPUs (AMD EPYC), summing to 5.9 min.", "Gaussian-process model of a hybrid's correction to the bands, 3 runs: 1 to 3 s each on 4 vCPUs (Intel Xeon), summing to 6 s.", "HSE06+SOC single point with band energies, 5 runs (32 atoms, 9 k-points, bands at 6 k-points, light settings): 2.8 to 4.2 min each on 32 vCPUs (AMD EPYC), summing to 18 min.", "r²SCAN+SOC single point with band energies, 14 runs (32 atoms, 24 k-points, bands at 50 k-points): 2.4 to 8.5 min each on 16 vCPUs (Intel Xeon), summing to 77 min.", "BoltzTraP2, band interpolation and Boltzmann transport, 3 runs (32 atoms, 82 bands): from 88 s (387 irreducible k-points) to 98 s (767 irreducible k-points) on 4 vCPUs (AMD EPYC), summing to 4.7 min.", "Together these used 32 vCPU-hours."]}}